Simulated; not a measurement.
{"formula": "CdIn2GeAs4", "space_group": "I-42m", "property": "point defect", "of": {"defect": "O on As's site"}, "method": {"name": "r²SCAN+rVV10 supercell at one k-point, searched from several starting structures in PBEsol, corrected for its size, and set against HSE06's band edges", "program": "VASP 6.6.1, with our DFT code for the band edges and the permittivity, and pydefect 0.10.1 for the correction", "known_error": "Twenty donors' levels were 0.15 eV from measured ones on average, but the seven deeper than 0.1 eV were 0.4 off and the worst 1.4; formation energies were 0.5 eV off for Schottky and Frenkel pairs, nearly all in halides, and a like calculation of neutral oxygen vacancies was 0.8 eV off."}, "notes": ["O₂ is taken as no richer than at 1000 K and 1 bar, and all else is at 0 K."], "caution": "Some of these results are doubtful; see the notes after them.", "structure": {"cell": {"a": 6.024, "c": 11.69}, "sites": [["Cd", "2a", 0, 0, 0], ["In", "4d", 0, 0.5, 0.25], ["Ge", "2b", 0, 0, 0.5], ["As", "8i", 0.235, 0.235, 0.3811]], "relaxed_in": "r²SCAN+rVV10", "starting_structure": "a calculated one from the Alexandria database"}, "values": {"host_band_gap_eV": 0.47, "stable_charges": [1, 0], "transition_levels": [{"charges": "+1/0", "above_valence_band_eV": 0.46, "below_conduction_band_eV": 0.0, "kind": "shallow donor"}], "formation_energy_with_fermi_level_at_valence_band_top_eV": {"+1": 1.32, "0": 1.78, "-1": 2.39}, "formation_energy_with_fermi_level_in_mid_gap_eV": 1.55, "growth_for_these_energies": {"favours_the_defect": "most", "chemical_potentials_from_elements_at_0_K_eV": {"O": -2.87, "As": -0.21}, "in_equilibrium_with": ["the phases into which the crystal would decompose, in its place", "elemental Ge", "solid InAs from the Materials Project", "solid Cd₃As₂ from the Materials Project", "solid In₂Ge₂O₇ from the Materials Project"]}}, "ground_state": {"method": "r²SCAN+rVV10", "program": "our DFT code", "energy_above_hull_meV_per_atom": 6, "magnetic_order": "none"}, "notes_on_the_results": {"notes": ["Charges from +1 to −3 were calculated, in a supercell of 48 atoms whose images lie 11.2 Å apart. There, at one mean-value k-point, away from Γ, VASP relaxed 18 defect structures with PBEsol, and then, with r²SCAN+rVV10, the best at each charge that the defect held. A relaxation stops, often at its first step in the second functional, once it is predicted to gain under 4 meV more in the first or 8 meV in the second, and that gain is counted. One that runs out of steps may have up to 50 meV left. The size correction (after Kumagai and Oba) uses a static permittivity of 15.4 to 15.5 by axis, from our DFT code's perturbation theory with r²SCAN. That functional gives this crystal a direct gap of only 0.16 eV, so the permittivity is a rough one, from a coarse k-mesh that avoids the points of high symmetry.", "Aligned by the mean electrostatic potential, HSE06's valence-band top lies 0.14 eV below r²SCAN+rVV10's, and its conduction-band bottom 0.18 eV above r²SCAN+rVV10's, whose gap is 0.14 eV with the supercell's settings. Unless it is said below, a deep level stays put while those edges move, so its depth changes by that edge's shift.", "The level (+1/0) is shallow: no deeper state of its electron was found by a search that began in PBEsol, and a hydrogen-like model with a calculated band mass of 0.051 free-electron masses binds it by under 0.01 eV. No negative state was found to be stable in the gap (though the crossing (+1/−1) lies only 0.07 eV inside the conduction band).", "At a charge of +1, it has 1 Ge at 1.91 Å, 2 In at 2.38 Å and 1 Cd at 2.80 Å, where As had 1 Ge at 2.44 Å, 2 In at 2.63 Å and 1 Cd at 2.65 Å, and lies 0.3 Å off the site.", "At a charge of −1 it or the atoms near it can rearrange, but the best such structure that was found misses being stable by 0.14 eV where it comes nearest: it has 2 In at 2.12 Å and 1 Cd at 2.25 Å, where As had 1 Ge at 2.44 Å, 2 In at 2.63 Å and 1 Cd at 2.65 Å (of which 1 Ge is now 2.94 Å away), and lies 0.8 Å off the site.", "These energies put the crystal 6 meV per atom above its competing phases of other formulas, which is within the functional's error, so it is taken as level with them, which narrows the chemical potentials' range or fixes them.", "With the Fermi level at the valence-band top, the formation energy is 4.23 eV at a charge of −2 and 5.51 eV at −3. By these runs those charges are never stable, and in a larger cell the defect may not keep them.", "With so narrow a gap in r²SCAN the bands are far from parabolic, so the band mass is rough, and so is a shallow level's depth. Only the nearest neighbours are listed, so longer bonds may be left out.", "The remaining notes are on the crystal's structure and ground state.", "In r²SCAN+rVV10, a gap as narrow as this crystal's is often half the real one, or less."]}, "run_times": {"this_property": ["Our DFT code, r²SCAN single point, 2 runs (8 atoms): 11 s (75 k-points) and 14 s (200 k-points) on 4 vCPUs (AMD EPYC).", "Our DFT code, r²SCAN single point with band energies, 5 runs (8 atoms, 5×5×5 k-mesh): from 8 s (bands at 4 k-points) to 22 s (bands at 70 k-points) on 4 vCPUs (AMD EPYC), summing to 64 s.", "Our DFT code, HSE06 single point (8 atoms, 75 k-points): 41 s on 16 vCPUs (AMD EPYC).", "Our DFT code, HSE06 single point with band energies (8 atoms, 75 k-points, bands at 3 k-points): 69 s on 16 vCPUs (AMD EPYC).", "Our DFT code, r²SCAN DFPT permittivity and Born charges with their ground state (8 atoms, 75 k-points): 11 min on 4 vCPUs (AMD EPYC).", "Our DFT code, r²SCAN DFPT Γ-point phonons with their ground state (8 atoms, 75 k-points): 10 min on 16 vCPUs (AMD EPYC).", "pydefect, finite-size charge corrections, 19 runs: 2 s each on 4 vCPUs, summing to 38 s.", "Its runs, timed or not, include those on the perfect crystal, and any on an element, but not those behind its hull of competing phases."]}}